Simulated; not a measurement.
{"formula": "C8H14O6", "space_group": "P2_1", "property": "refractive index and optical absorption", "method": {"name": "r²SCAN+rVV10 by independent particles, moved to HSE06's gap, without excitons, local fields, phonons or spin–orbit coupling", "program": "dft", "known_error": "In our tests on three crystals of molecules or rare-gas atoms the refractive index was 6 to 9% too high, partly because their relaxed cells are denser than the measured ones."}, "notes": ["The onsets rest on HSE06's gap, which is too narrow in such crystals, and leave out excitons, which lower a real edge and so take back much of that error, or reverse it. In our two tests, that gap lay 0.3 and 0.4 eV above the measured edge of absorption.", "Coordinates of k are in the reciprocal axes of the conventional cell.", "The remaining notes are on the crystal's structure and ground state.", "In a crystal of molecules, the gap in r²SCAN+rVV10 was typically 35 to 45% narrower than by G₀W₀ in our tests."], "values": {"refractive_index_at_long_wavelengths": 1.55, "electronic_permittivity": 2.41, "refractive_index_at_589_nm": 1.56, "refractive_index_at_589_nm_by_polarisation": {"along a": 1.53, "along b": 1.55, "perpendicular to the ab plane": 1.61}, "birefringence_at_long_wavelengths": 0.072, "birefringence_at_589_nm": 0.076, "abbe_number": 70, "onset_of_direct_absorption_at_1_per_μm_eV": 5.98, "onset_above_band_gap_eV": 0.15, "onset_of_direct_absorption_at_10_per_μm_eV": 6.91, "direct_absorption_at_589_nm_per_μm": 0, "efficiency_of_an_ideal_solar_cell_0.5_μm_thick_by_direct_absorption_percent": 0.0}, "structure": {"cell": {"a": 5.987, "b": 7.363, "c": 10.675, "beta": 94.26}, "sites": [["C", "2a", 0.0154, 0, 0.3615], ["C", "2a", 0.1632, 0.7032, 0.2913], ["C", "2a", 0.1638, 0.616, 0.085], ["C", "2a", 0.2203, 0.8762, 0.3647], ["C", "2a", 0.2554, 0.4565, 0.1634], ["C", "2a", 0.3435, 0.5538, 0.2864], ["C", "2a", 0.4179, 0.3383, 0.0992], ["C", "2a", 0.4227, 0.1296, 0.7215], ["H", "2a", 0.0038, 0.2865, 0.1222], ["H", "2a", 0.0153, 0.641, 0.3275], ["H", "2a", 0.0395, 0.5327, 0.736], ["H", "2a", 0.1194, 0.4283, 0.5957], ["H", "2a", 0.1449, 0.2475, 0.3888], ["H", "2a", 0.1692, 0.7639, 0.527], ["H", "2a", 0.3045, 0.0201, 0.7365], ["H", "2a", 0.3592, 0.9478, 0.3249], ["H", "2a", 0.3301, 0.2705, 0.0189], ["H", "2a", 0.37, 0.1968, 0.6333], ["H", "2a", 0.4154, 0.2272, 0.7984], ["H", "2a", 0.4825, 0.4088, 0.4293], ["H", "2a", 0.4444, 0.9167, 0.935], ["H", "2a", 0.4878, 0.2352, 0.1644], ["O", "2a", 0.0573, 0.1594, 0.4339], ["O", "2a", 0.0627, 0.3582, 0.1949], ["O", "2a", 0.1076, 0.7517, 0.1598], ["O", "2a", 0.1326, 0.624, 0.9716], ["O", "2a", 0.2945, 0.8281, 0.4894], ["O", "2a", 0.332, 0.4368, 0.3896]], "relaxed_in": "r²SCAN+rVV10", "starting_structure": "a measured one from the Crystallography Open Database"}, "ground_state": {"method": "r²SCAN+rVV10", "program": "dft", "energy_above_hull_meV_per_atom": 184, "magnetic_order": "none"}, "notes_on_the_results": {"notes": ["Every transition is moved up by 1.30 eV, which makes the least direct gap 5.85 eV, as in HSE06. That is also its band gap, to within 0.02 eV.", "The transition across r²SCAN+rVV10's least direct gap, at a point near k = (0.49, 0, 0.12), is forbidden or nearly so: its Kane energy 2|p|²/m is under 0.01 eV. No transition at that point up to 3.0 eV higher has a mean Kane energy of 1 eV.", "Some polarisation reaches 1 per μm at 5.93 eV, and each has done so by 6.56 eV. But they don't all reach it at once until 6.93 eV.", "Up to 13 eV, the mean ε₂, smoothed by 0.1 eV, has peaks of 0.80 at 7.1 eV, 0.74 at 8.2 eV, 1.1 at 9.4 eV and 2.2 at 11.3 eV."]}, "run_times": {"this_property": ["HSE06 single point with band energies (56 atoms, 18 k-points, bands at 7 k-points): 37 s on 16 vCPUs (AMD EPYC).", "r²SCAN+rVV10 single point with independent-particle optics (56 atoms, 40 k-points, 205 bands, k·p interpolation between the k-points): 72 s on 16 vCPUs (Intel Xeon).", "r²SCAN+rVV10 single point with independent-particle optics (56 atoms, 40 k-points, 1 k-point for the optics, 86 empty bands): 18 s on 16 vCPUs (AMD EPYC).", "Together these used 34 vCPU-minutes."]}}